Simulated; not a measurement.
{"material": "amorphous SiO₂/largely crystalline HfO₂ with an oxide layer of 75% W and 25% Lu", "family": "dipole layers between amorphous silica and largely crystalline hafnia", "design": {"dopant": "Lu", "codopant": "W", "share": 75}, "added_cations_1e14_per_cm2": {"Lu": 1.81, "W": 5.44}, "method": "Learned potentials made this structure. NEP89 quenched the two films, and PET-MAD relaxed them, and then, with every mass set to 25 u, melted the middle of the stack at 5000 K, held it at 3200 K for 4.5 ps, cooled it to 1400 K in 9 ps and then to 100 K, and relaxed it. r²SCAN at 500 eV (PAW, Γ point, dipole correction) then relaxed it for up to 12 steps, towards 0.12 eV/Å. Atoms tagged 0 stayed where the potentials put them, and those tagged 2 moved as one body. The undoped stacks' and crystalline oxides' values were calculated beforehand in the DFT code, with the same PAW files. A threshold shift is the vacuum step of a blank, which is the same stack with a layer of HfO₂, less this stack's.", "check_against_measurements": "This method missed its check: for six elements, differences between mean shifts were 0.32 V off, where 0.25 was allowed and predicting no change gives 0.44. That supports a large change's direction, and not its size. The other quantities are unchecked. No measured shift was compared for Lu. No measured shift was compared for W.", "limits": "There is no silicon channel, gate metal or fixed charge, and the layer was put at the interface by hand. The potentials have no explicit long-range electrostatics. PET-MAD's energies favour large dipoles more than r²SCAN's do, so it probably exaggerates differences between layers. The slab's free faces can set its gap. The melt's height is fixed by an assumed volume for each oxide, which the added thickness mostly repeats.", "note": "This is one small glass. Its step scatters from glass to glass by 0.6 to 1.2 V, depending on the layer, so only the mean of many is a prediction. A state's shares are as the DFT code divides it among the atoms, and another division would give other shares.", "zero_of_the_shifts": "The blank only adds HfO₂ to HfO₂, which should shift nothing, yet its vacuum step lies 0.26 ± 0.05 V from that of the stack with no layer, for an unknown cause. So the zero of these shifts is unsure by about that much, and those from the blank were mostly more negative than the measured ones. This layer's mean shift is negative from the blank and positive from the stack with no layer, so the calculation doesn't show which way it moves a threshold.", "threshold_shift_of_all_cells_V": {"mean": -0.038, "standard_error": 0.074, "cells": 126, "mean_from_the_stack_with_no_layer": 0.243}, "r2SCAN": {"vacuum_step_hafnia_less_silica_eV": -2.102, "slab_gap_eV": 2.405, "highest_filled_state_shares": {"O": 0.94, "Si": 0.0, "Hf": 0.06, "W": 0.0, "Lu": 0.0}, "lowest_empty_state_shares": {"O": 0.37, "Si": 0.01, "Hf": 0.03, "W": 0.59, "Lu": 0.0}, "threshold_shift_V": 0.577, "largest_force_left_eV_per_angstrom": 0.085, "dopants": {"Lu": {"effective_coordination_number": 4.97, "oxygen_bond_angstrom": 2.183, "share_of_its_oxygens_on_Si": 0.44, "share_of_its_oxygens_on_Hf": 0.22}, "W": {"effective_coordination_number": 4.45, "oxygen_bond_angstrom": 1.828, "share_of_its_oxygens_on_Si": 0.23, "share_of_its_oxygens_on_Hf": 0.42}}, "Si_O_Si_bridges": 42, "oxygens_on_one_Si": 12, "O_O_bonds": 0}, "structure_from_the_learned_potentials": {"cell_angstrom": [10.5, 10.5, 30.0], "elements": "O Si Si O O O Si O O O O Si O Si Si O Si Si O O O Si Si O O O O O O O O O Si O O O Si Si O O O Si O O O O Si O Si O Si O O O O Si O O Si Si O O Si Si O O Si O Si O O O Hf O O Hf O O Hf O O O Hf Hf Hf O O Hf O O Hf O O Hf O O O Hf O O O O O O Hf Hf O O O O O O O O O O O Hf Hf O O O O O O Hf Hf O O Hf O O Hf Hf Hf O O O O Hf O Hf Hf Hf W O W O O O W O W Lu O O O O O O O O O O W O O O O O W O Lu", "tags": "11011110011110101111101110110111100101000000001100000110011111001001000012212211222112212211122211111112211121121222122111212212221122222111122111111111111111111111111111111", "positions_angstrom": [[1.617, 2.485, 9.218], [1.692, 7.963, 9.179], [0.545, 3.571, 8.653], [9.897, 1.656, 10.017], [8.596, 6.697, 9.517], [6.621, 6.455, 11.102], [5.077, 9.962, 12.11], [4.433, 6.752, 5.066], [5.133, 9.379, 5.562], [6.853, 8.722, 9.592], [4.839, 5.477, 9.289], [7.621, 7.574, 10.497], [10.016, 3.906, 13.645], [8.955, 9.348, 6.702], [5.717, 7.691, 13.917], [5.259, 4.156, 5.122], [10.125, 8.524, 11.158], [2.01, 4.811, 16.094], [3.109, 7.618, 18.501], [5.178, 10.363, 10.509], [7.1, 3.81, 14.473], [8.358, 6.497, 7.956], [2.184, 9.635, 11.507], [5.788, 0.574, 13.01], [4.67, 3.44, 14.217], [4.256, 7.725, 7.503], [9.492, 9.824, 10.467], [0.333, 7.671, 9.978], [6.817, 6.023, 7.88], [3.494, 9.701, 12.424], [3.119, 3.856, 16.856], [7.193, 7.86, 14.712], [6.179, 10.237, 9.236], [9.848, 2.943, 7.679], [9.446, 10.3, 7.916], [2.764, 1.497, 13.663], [4.066, 5.213, 5.5], [0.944, 1.857, 10.553], [5.896, 3.523, 7.532], [5.955, 1.586, 5.607], [10.474, 4.151, 5.389], [6.244, 3.152, 5.986], [1.408, 8.662, 7.74], [2.59, 8.597, 5.499], [10.284, 9.016, 5.777], [8.441, 7.936, 7.276], [7.067, 4.895, 11.184], [10.478, 4.396, 9.93], [6.064, 0.06, 6.22], [7.864, 3.404, 5.8], [1.165, 8.214, 6.206], [2.559, 4.74, 5.052], [1.379, 4.453, 7.555], [7.474, 0.725, 9.361], [1.726, 0.593, 11.059], [1.242, 4.994, 6.004], [0.971, 6.608, 6.035], [2.472, 6.565, 9.025], [5.843, 4.481, 13.706], [9.071, 0.412, 9.376], [8.721, 7.89, 11.7], [7.04, 4.125, 9.771], [9.262, 3.897, 6.464], [3.867, 6.323, 8.293], [2.604, 8.894, 10.126], [5.434, 0.229, 7.72], [4.122, 8.143, 5.905], [0.842, 8.936, 12.176], [6.134, 4.733, 8.593], [9.126, 5.378, 7.106], [7.634, 10.082, 6.063], [3.843, 5.244, 7.099], [6.609, 8.924, 18.695], [5.557, 7.737, 23.131], [5.556, 10.46, 22.938], [1.902, 0.152, 20.741], [9.057, 7.737, 23.13], [7.309, 5.251, 24.892], [0.209, 3.918, 18.728], [4.398, 3.599, 20.639], [9.059, 10.46, 22.938], [0.306, 2.81, 24.942], [9.057, 3.958, 24.519], [9.135, 0.322, 20.817], [4.902, 9.429, 21.186], [3.806, 5.251, 24.893], [9.055, 2.486, 23.13], [2.29, 7.029, 20.178], [3.806, 8.059, 24.944], [7.306, 2.809, 24.948], [8.629, 4.62, 20.96], [0.364, 1.255, 21.372], [4.832, 5.358, 18.806], [9.058, 9.207, 24.521], [0.307, 8.059, 24.944], [0.308, 0.002, 24.895], [7.957, 5.531, 16.3], [5.528, 5.555, 20.612], [5.723, 10.467, 19.706], [2.003, 3.889, 14.701], [8.082, 9.105, 20.225], [9.293, 0.736, 18.884], [0.412, 6.845, 21.193], [0.306, 5.252, 24.893], [2.057, 3.957, 24.519], [3.761, 7.723, 16.657], [2.686, 6.24, 15.917], [5.596, 7.886, 20.074], [7.307, 10.5, 24.895], [6.049, 7.515, 17.088], [4.669, 1.538, 15.918], [9.058, 5.211, 22.935], [3.895, 0.918, 21.243], [2.058, 10.46, 22.938], [5.557, 5.211, 22.936], [5.557, 2.486, 23.132], [7.347, 1.294, 21.316], [5.557, 3.958, 24.519], [7.306, 6.622, 23.419], [0.19, 9.402, 20.526], [4.355, 1.981, 18.557], [9.446, 2.867, 17.426], [2.057, 2.485, 23.13], [4.595, 8.252, 14.881], [3.807, 2.81, 24.945], [3.806, 1.371, 23.421], [5.733, 2.105, 20.277], [7.307, 8.059, 24.946], [2.056, 5.211, 22.936], [2.057, 9.207, 24.52], [9.658, 3.161, 20.226], [3.787, 6.39, 21.312], [0.306, 6.621, 23.418], [5.558, 9.207, 24.521], [0.305, 1.371, 23.419], [2.056, 7.737, 23.128], [3.807, 0.001, 24.896], [6.853, 3.876, 20.543], [3.012, 8.936, 20.904], [9.543, 7.669, 19.956], [7.422, 6.363, 21.248], [7.306, 1.371, 23.421], [3.806, 6.622, 23.418], [3.349, 3.939, 18.926], [3.563, 0.717, 17.522], [9.626, 7.703, 15.814], [3.172, 2.468, 14.972], [0.788, 5.848, 12.215], [0.408, 7.954, 18.4], [0.502, 4.74, 16.67], [8.24, 1.344, 17.551], [7.368, 10.228, 17.246], [7.753, 7.238, 16.363], [6.305, 1.731, 14.595], [8.139, 1.715, 15.677], [2.016, 8.845, 16.163], [5.578, 6.053, 13.886], [2.388, 0.075, 18.718], [2.297, 1.318, 16.311], [8.549, 4.842, 11.776], [1.712, 2.706, 19.055], [0.973, 2.906, 11.78], [1.833, 5.256, 19.264], [8.318, 7.8, 18.069], [0.344, 8.699, 16.754], [6.003, 4.148, 12.139], [6.94, 2.137, 18.441], [4.523, 9.715, 17.324], [9.406, 5.624, 19.404], [5.778, 8.505, 12.516], [10.377, 4.444, 11.923], [10.186, 10.286, 16.712], [9.096, 3.776, 15.474]]}, "structure_after_r2SCAN": {"cell_angstrom": [10.5, 10.5, 30.0], "elements": "O Si Si O O O Si O O O O Si O Si Si O Si Si O O O Si Si O O O O O O O O O Si O O O Si Si O O O Si O O O O Si O Si O Si O O O O Si O O Si Si O O Si Si O O Si O Si O O O Hf O O Hf O O Hf O O O Hf Hf Hf O O Hf O O Hf O O Hf O O O Hf O O O O O O Hf Hf O O O O O O O O O O O Hf Hf O O O O O O Hf Hf O O Hf O O Hf Hf Hf O O O O Hf O Hf Hf Hf W O W O O O W O W Lu O O O O O O O O O O W O O O O O W O Lu", "tags": "11011110011110101111101110110111100101000000001100000110011111001001000012212211222112212211122211111112211121121222122111212212221122222111122111111111111111111111111111111", "positions_angstrom": [[1.611, 2.509, 9.255], [1.698, 7.978, 9.181], [0.545, 3.571, 8.653], [9.874, 1.674, 10.011], [8.578, 6.734, 9.516], [6.573, 6.56, 11.086], [5.041, 10.157, 12.128], [4.433, 6.752, 5.066], [5.133, 9.379, 5.562], [6.836, 8.791, 9.6], [4.839, 5.481, 9.285], [7.615, 7.637, 10.482], [9.891, 3.947, 13.659], [8.955, 9.348, 6.702], [5.614, 7.94, 13.966], [5.259, 4.156, 5.122], [10.116, 8.551, 11.148], [1.875, 5.159, 16.139], [2.966, 7.973, 18.56], [5.204, 10.51, 10.528], [6.956, 4.114, 14.508], [8.358, 6.497, 7.956], [2.167, 9.676, 11.498], [5.662, 0.801, 13.064], [4.514, 3.743, 14.242], [4.256, 7.725, 7.503], [9.466, 9.841, 10.455], [0.333, 7.699, 9.974], [6.817, 6.023, 7.88], [3.466, 9.838, 12.42], [2.984, 4.229, 16.919], [7.068, 8.096, 14.807], [6.172, 10.3, 9.235], [9.848, 2.943, 7.679], [9.446, 10.3, 7.916], [2.65, 1.795, 13.691], [4.066, 5.213, 5.5], [0.901, 1.889, 10.573], [5.896, 3.523, 7.532], [5.955, 1.586, 5.607], [10.474, 4.151, 5.389], [6.244, 3.152, 5.986], [1.408, 8.662, 7.74], [2.59, 8.597, 5.499], [10.284, 9.016, 5.777], [8.441, 7.936, 7.276], [6.993, 4.994, 11.189], [10.436, 4.391, 9.934], [6.064, 0.06, 6.22], [7.864, 3.404, 5.8], [1.165, 8.214, 6.206], [2.559, 4.74, 5.052], [1.379, 4.453, 7.555], [7.475, 0.777, 9.331], [1.684, 0.623, 11.055], [1.242, 4.994, 6.004], [0.971, 6.608, 6.035], [2.477, 6.576, 9.035], [5.704, 4.75, 13.707], [9.061, 0.431, 9.36], [8.71, 7.926, 11.699], [6.998, 4.155, 9.814], [9.262, 3.897, 6.464], [3.867, 6.323, 8.293], [2.606, 8.92, 10.132], [5.434, 0.229, 7.72], [4.122, 8.143, 5.905], [0.834, 8.964, 12.163], [6.134, 4.733, 8.593], [9.126, 5.378, 7.106], [7.634, 10.082, 6.063], [3.843, 5.244, 7.099], [6.439, 9.297, 18.798], [5.382, 8.124, 23.227], [5.381, 10.847, 23.033], [1.714, 0.541, 20.822], [8.882, 8.123, 23.225], [7.134, 5.637, 24.988], [0.023, 4.318, 18.791], [4.211, 3.986, 20.713], [8.884, 10.847, 23.034], [0.131, 3.196, 25.038], [8.882, 4.344, 24.615], [8.956, 0.73, 20.907], [4.714, 9.811, 21.278], [3.631, 5.638, 24.988], [8.88, 2.873, 23.225], [2.11, 7.418, 20.238], [3.631, 8.446, 25.04], [7.131, 3.196, 25.043], [8.462, 5.005, 21.05], [0.192, 1.654, 21.468], [4.683, 5.73, 18.885], [8.883, 9.593, 24.617], [0.132, 8.446, 25.04], [0.133, 0.388, 24.99], [7.791, 5.832, 16.442], [5.348, 5.947, 20.691], [5.536, 10.839, 19.804], [1.867, 4.233, 14.743], [7.91, 9.515, 20.322], [9.103, 1.146, 18.977], [0.236, 7.238, 21.302], [0.131, 5.638, 24.988], [1.882, 4.343, 24.614], [3.604, 8.092, 16.709], [2.522, 6.604, 15.98], [5.425, 8.27, 20.185], [7.132, 10.886, 24.99], [5.895, 7.89, 17.188], [4.49, 1.897, 15.986], [8.884, 5.597, 23.03], [3.718, 1.307, 21.338], [1.883, 10.846, 23.033], [5.382, 5.598, 23.032], [5.382, 2.873, 23.228], [7.162, 1.681, 21.414], [5.382, 4.344, 24.615], [7.131, 7.009, 23.514], [0.011, 9.802, 20.625], [4.167, 2.35, 18.635], [9.234, 3.27, 17.51], [1.882, 2.872, 23.225], [4.492, 8.512, 14.926], [3.632, 3.197, 25.041], [3.632, 1.757, 23.516], [5.552, 2.492, 20.37], [7.132, 8.445, 25.042], [1.881, 5.597, 23.032], [1.882, 9.593, 24.616], [9.49, 3.556, 20.305], [3.602, 6.783, 21.394], [0.131, 7.008, 23.514], [5.383, 9.594, 24.617], [0.13, 1.758, 23.515], [1.882, 8.124, 23.224], [3.632, 0.387, 24.991], [6.677, 4.267, 20.666], [2.832, 9.327, 20.965], [9.353, 8.058, 20.083], [7.276, 6.768, 21.334], [7.131, 1.758, 23.516], [3.631, 7.009, 23.514], [3.175, 4.323, 18.989], [3.356, 1.114, 17.586], [9.462, 8.021, 15.938], [3.008, 2.792, 14.995], [0.719, 5.859, 12.218], [0.263, 8.311, 18.544], [0.363, 5.072, 16.709], [8.034, 1.755, 17.662], [7.154, 10.64, 17.39], [7.606, 7.549, 16.481], [6.136, 2.02, 14.63], [7.95, 2.061, 15.778], [1.829, 9.193, 16.246], [5.441, 6.317, 13.873], [2.18, 0.479, 18.788], [2.099, 1.692, 16.344], [8.479, 4.918, 11.775], [1.526, 3.102, 19.094], [0.881, 2.92, 11.817], [1.668, 5.645, 19.34], [8.151, 8.174, 18.185], [0.177, 9.034, 16.884], [5.893, 4.328, 12.167], [6.742, 2.566, 18.557], [4.289, 10.102, 17.372], [9.249, 6.012, 19.502], [5.772, 8.73, 12.566], [10.294, 4.465, 11.926], [10.009, 10.612, 16.861], [8.937, 4.089, 15.492]]}, "run_times": ["melt and quench of 2 cells with the learned potential PET-MAD, 64 runs (173 atoms): 2,756 to 6,761 s each on 4 vCPUs (AMD EPYC, Intel Xeon).", "r²SCAN relaxation, 127 runs (173 atoms): 136 to 1,190 s each on 16 vCPUs (AMD EPYC, Intel Xeon).", "HSE06 single point, 4 runs (173 atoms): 491 to 932 s each on 16 vCPUs (AMD EPYC, Intel Xeon)."]}